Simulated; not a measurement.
{"formula": "Tb8Rh5C12", "space_group": "C2/m", "property": "Bader charges", "method": {"name": "r²SCAN, with Bader's analysis of the density", "program": "our DFT code", "known_error": "In our tests on ten compounds of lanthanides with 4f in the core, our DFT code's charge on the lanthanide was 0.03 to 0.08 e higher than VASP's, and no other element's differed by more."}, "notes": ["Sites are numbered by element in the order of the structure's list, and are given only where an element's atoms differ by 0.05 e or more.", "A Bader charge is not an oxidation state: in a salt it's usually smaller, and in an alloy it also counts how the atoms share the space.", "Our own script averages the atoms' charges, and gives any maximum of the density on a bond between two like atoms of a non-metal or metalloid to those atoms.", "Electrons between the atoms, as in an electride, count as an atom's unless the density has a maximum there.", "The remaining notes are on the crystal's structure and ground state.", "Tb is calculated as trivalent, with its 4f electrons held in the core, so their moment and levels are left out. Its PAW file is pslibrary's, regenerated with an added f projector that was set by agreement with VASP."], "structure": {"cell": {"a": 27.856, "b": 3.573, "c": 7.408, "beta": 93.5}, "sites": [["Tb", "4i", 0.294, 0, 0.8809], ["Tb", "4i", 0.3008, 0, 0.3907], ["Tb", "4i", 0.4122, 0, 0.1717], ["Tb", "4i", 0.4532, 0, 0.7067], ["Rh", "2a", 0, 0, 0], ["Rh", "4i", 0.1089, 0, 0.4876], ["Rh", "4i", 0.1168, 0, 0.1269], ["C", "4i", 0.023, 0, 0.7559], ["C", "4i", 0.048, 0, 0.6147], ["C", "4i", 0.1591, 0, 0.882], ["C", "4i", 0.168, 0, 0.3474], ["C", "4i", 0.207, 0, 0.8703], ["C", "4i", 0.2158, 0, 0.3672]], "relaxed_in": "r²SCAN", "starting_structure": "a calculated one from the Materials Project"}, "values": {"mean_charges_e": {"Tb": 1.75, "Rh": -0.58, "C": -0.92}, "charges_of_unlike_sites_e": {"Tb1": 1.77, "Tb2": 1.78, "Tb3": 1.72, "Tb4": 1.71, "Rh1": -0.52, "Rh2": -0.5, "Rh3": -0.68, "C1": -0.92, "C2": -0.75, "C3": -0.96, "C4": -0.75, "C5": -1.1, "C6": -1.07}, "mean_basin_volumes_Å3": {"Tb": 15.5, "Rh": 20.2, "C": 11.9}}, "ground_state": {"method": "r²SCAN", "program": "our DFT code", "energy_above_hull_meV_per_atom": 0, "magnetic_order_without_4f_moments": "none"}, "run_times": {"this_property": ["Our DFT code, r²SCAN single point with Bader charges (25 atoms, 315 k-points): 44 s on 16 vCPUs (AMD EPYC)."]}}